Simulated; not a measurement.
{"formula": "AlNbO4", "space_group": "I4_1md", "property": "lattice thermal conductivity", "of": {"temperature_K": 600}, "method": {"name": "the phonons' Boltzmann equation with three-phonon, four-phonon and isotope scattering, and wave-like tunnelling between branches, on forces from r²SCAN", "program": "The DFT code, phono3py 4.13 and FourPhonon 1.3, with our own scripts for the force constants", "known_error": "In our tests near 300 K, some in PBEsol, crystals that were too anharmonic for this method or had imaginary modes came out at 0.3 to 4 times the measured value."}, "notes": ["The crystal is taken as perfectly ordered, and any mixing of its elements on one kind of site, as in a solid solution, would usually lower the conductivity, and greatly if their masses differ widely.", "An element's sites are numbered in the order in which the structure lists them.", "Wavevectors q are in the reciprocal axes of the conventional cell.", "The remaining notes are on the crystal's structure and ground state.", "The gap in r²SCAN is typically 20 to 30% too narrow, by our tests."], "caution": "Some of these results are doubtful; see the notes after them.", "values": {"conductivity_W_per_m_K": null}, "structure": {"cell": {"a": 6.467, "c": 5.918}, "sites": [["Al", "4a", 0, 0, 0], ["Nb", "4a", 0, 0, 0.489], ["O", "8b", 0, 0.1945, 0.7653], ["O", "8b", 0, 0.1995, 0.2496]], "relaxed_in": "r²SCAN", "starting_structure": "a calculated one from the Alexandria database"}, "ground_state": {"method": "r²SCAN", "program": "dft", "energy_above_hull_meV_per_atom": 58, "magnetic_order": "none"}, "notes_on_the_results": {"notes": ["The conductivity isn't settled, since at 600 K the calculated widths of its phonons are on average 8.4% of their frequencies, and we trust this perturbation theory only up to 8%. The fitted force constants give no imaginary phonon.", "The solution itself came to 3.34 W/(m K), as a mean over directions. That and the figures below may be far off, and count as no values. In our tests, crystals that were too anharmonic mostly came out at 0.4 to 0.9 times their measured conductivities, but CuI at 4 times. The force constants were fitted to the forces in 118 randomly displaced supercells, with Born charges found by perturbation theory with r²SCAN.", "By direction, the solution came to 3.57 W/(m K) in the plane of a and b, and 2.88 along c.", "The heat capacity is 3.65 MJ/(m³ K). In displacements as large as classical thermal motion's, the cubic forces are 18% of the harmonic ones. The strongest bonds set that figure, which says little of a loosely held atom. Over all the modes, most of which carry little heat, the phonons' widths are on average 8.4% of their frequencies. Four-phonon collisions make 19% of the scattering of those that carry the heat.", "Half of the heat is carried by phonons below 100 cm⁻¹, and nine tenths below 293, in a spectrum that reaches 863. Half is carried by free paths of over 3.9 nm, in modes that hold 1.7% of the heat capacity. Half is carried by phonons that are faster than 4.2 km/s, and half by those that live longer than 0.74 ps. These medians follow whichever modes still carry the heat, so more scattering can raise them.", "By frequency, in steps of 50 cm⁻¹ from zero, the shares of the heat are 11, 36, 20, 11, 9, 5, 2, 2 and 2%, with 4% above 450. By branch, counted from the lowest at each wavevector, the first 6 carry 26, 22, 10, 10, 7 and 4%, and the other 30 together 22%.", "These are the 8 modes with the largest shares of the heat on this mesh of 686 wavevectors, each with its number of equivalent wavevectors, its frequency, speed and lifetime, and their joint share: branch 1 at q = (1/7, 0, 0), ×4, 25 cm⁻¹, 3.1 km/s, 33 ps, 4.8%; branch 4 at q = (1/7, 0, 1/7), ×8, 100 cm⁻¹, 8.4 km/s, 2.3 ps, 4.6%; branch 2 at q = (1/7, 0, 0), ×4, 37 cm⁻¹, 4.9 km/s, 12 ps, 4.3%; branch 3 at q = (1/7, 0, 0), ×4, 68 cm⁻¹, 8.8 km/s, 2.5 ps, 3.0%; branch 3 at q = (1/7, 1/7, 0), ×4, 79 cm⁻¹, 7.3 km/s, 4.2 ps, 2.9%; branch 2 at q = (1/7, 0, 1/7), ×8, 57 cm⁻¹, 4.8 km/s, 3.8 ps, 2.4%; branch 4 at q = (1/7, 1/7, 1/7), ×8, 112 cm⁻¹, 7.6 km/s, 1.4 ps, 2.0%; branch 1 at q = (1/7, 1/7, 0), ×4, 51 cm⁻¹, 4.6 km/s, 6.8 ps, 1.9%. The modes nearest Γ also stand for the longer waves that the mesh misses, so their shares, and those of the lowest frequencies, depend on the mesh. The four-phonon rates are sampled at random, so the lifetime and share of a mode that is scattered mostly that way can be far off.", "It would be 20% higher without four-phonon scattering, the same with one isotope of each element, and the same by relaxation times. Tunnelling between modes gives 32% of it, or 1.1 W/(m K), which is left out of the shares of the heat above. Our own correction for the longest sound waves, which phono3py's mesh samples poorly, gives 8% of the conductivity. In grains of 100 nm, whose walls scatter every phonon, it is 3.09 W/(m K), or 93% as much. That includes 1.1 W/(m K) of tunnelling, which was calculated again with the walls' scattering added to the modes' widths. Of the heat in those grains, tunnelling aside, half is carried below 112 cm⁻¹ and nine tenths below 309, and the lowest three branches carry 54%. With tunnelling, the conductivity within such a grain is 3.24 W/(m K) along a, 3.24 along b and 2.78 along c. Tunnelling isn't calculated again for the mean values without four-phonon scattering and with one isotope of each element, but is held at 1.1 W/(m K).", "By the fitted force constants, the lowest optical mode at Γ is 86 cm⁻¹, moving the atoms mostly perpendicular to c, with 51% of its kinetic energy on Nb, 34% on O (24% on O2) and 15% on Al; and the lowest mode of the waves that double the cell, at q = (1/2, 0, 1/2), is 37 cm⁻¹, moving the atoms mostly perpendicular to c, with 88% of its kinetic energy on Nb. Under 40 cm⁻¹ the fit can be off by tens of cm⁻¹, and can hide a weak instability. A mode can be low because its atoms are heavy, so these shares needn't show which atom is held most loosely.", "At 600 K its phonons are strongly damped. Heat then also shifts their frequencies, which is left out, and can change the value by a third or more.", "In its harmonic spectrum, by frozen waves, a mode at Γ or on the zone's boundary is too soft, beside the calculation's noise, to be sure of its frequency or that it's real.", "The remaining notes are on the crystal's structure and ground state.", "The crystal lies 58 meV per atom above another structure of this formula, one from the Materials Project in space group C2/m."]}, "run_times": {"this_property": ["Drawing of randomly displaced supercells: 1 s on 4 vCPUs (AMD EPYC).", "r²SCAN single point, 48 runs: from 5 s (60 atoms, 2×2×2 k-mesh) to 20 s (48 atoms, 12 k-points) on 16 vCPUs, summing to 8.4 min.", "r²SCAN single point, 74 runs: from 8 s (36 atoms, 12 k-points) to 31 s (48 atoms, 9 k-points) on 4 vCPUs, summing to 24 min.", "r²SCAN DFPT permittivity and Born charges with their ground state (12 atoms, 5×5×5 k-mesh, further k-points of its own for the field's response): 10 s on 16 vCPUs (Intel Xeon).", "phono3py and FourPhonon, phonon Boltzmann transport with three-phonon scattering and randomly sampled four-phonon processes, after a fit of force constants to given forces (12 atoms, 686 three-phonon q-points): 2.5 min on 16 vCPUs (AMD EPYC).", "Together these used 4.6 vCPU-hours."]}}